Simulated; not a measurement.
{"series": "H on the dangling bonds in a stack of SiO₂ on Si(001) (model 3)", "what_changes": "the site", "about": "These values are gathered from the members' own records, and the series may have further members that aren't given here. A pair of members is compared in the methods that have both. The methods disagree on it if two put it in opposite orders, each by more than any stated margin, and it's otherwise too close to tell if one is within that margin. Signs are counted likewise. A percentage is null where the mean size is within the margin. Agreement between methods doesn't show that they're right.", "quantities": [{"quantity": "the binding energy against the free atoms or radicals, in eV, with the Fermi level at mid-gap in Si", "methods_and_checks": ["Plane-wave PAW DFT, with waves that fade out about a cutoff of 510 eV and end at 561, the one k-point (¼, ¼, ¼) and 0.01 eV of Gaussian smearing. The meta-GGA r²SCAN and the screened hybrid HSE06 each relaxed all the atoms, at a fixed lattice. The learned potential PET-MAD proposed the forms. Each defect is in its lowest held charge, and a group such as OH is whole unless a note says otherwise. A layer's band edges are calculated apart, in the same functional on a k-mesh, and lined up by the potential at its inner atoms. They are the bulk material's, and lack a thin layer's confinement, though a monolayer's are those of the lone sheet. A crystal's have r²SCAN's shift from spin–orbit coupling, which nothing else has, and a glass's lie in the tails of its bands. Against 10 measured activation energies of H₂'s reaction with dangling bonds and of the H's loss, with zero-point terms, HSE06 was 0.35 eV off on average (16% of their size). That missed our marks, but beat predicting no change between like cases. The others' mean misses were: HISS 0.36 eV (17%), r²SCAN 0.39 eV (18%). At the Si and Ge of a channel, its barriers counted from H₂ in the gas were on average 0.33 eV too low (21%), and its energies to free an H atom 0.48 eV too high (18%). Some of the measured barriers count from H₂ dissolved in the oxide, which could move that first error by 0.1 eV (6%) either way. Those are all in Si, SiGe, SiC or SiO₂, and no other material's, passivant's or step's energy was checked. r²SCAN's anharmonic X–H stretches were on average 2.6% from 12 measured ones, some of them on free surfaces. That failed our check, as it did no better between like cases than predicting no change. Against 10 measured levels of dangling bonds at Si and SiC under SiO₂, HSE06 was 0.58 eV off on average (28% of the gap). That failed our check, as it did no better between like cases than predicting no change. On Si its +1/0 levels were on average 0.31 eV too low (28%), and its 0/−1 levels 0.13 eV too high (12%). On SiC those of a C adatom over a second-layer C, which may not be the measured centre, were 2.01 eV too high (62%). Against 46 measured levels of main-group defects in bulk crystals, placed in the middle of such stacks' channels, HSE06 gave a value for 43, and was 0.13 eV off on average (7% of the gap). That missed our marks, but beat predicting no change between like cases. Against 24 measured levels of transition metals placed likewise, HSE06 was 0.18 eV off on average (13% of the gap). That passed our check. Against 9 measured levels in insulators, which are less surely assigned, HSE06 gave a value for 7, and was 0.54 eV off on average (8% of the insulator's calculated gap), mostly too low. That missed our marks, but beat predicting no change between like cases. Against 36 measured valence offsets at insulators, HSE06 was 0.73 eV off on average (36% of their size), mostly too low. That missed our marks, but beat predicting no change between like cases. HSE06's isotropic hyperfine couplings were a median of 22% from 9 measured ones. That missed our marks, but beat predicting no change between like cases. For SiO₂ on Si(001) (model 3), the HSE06 barrier for holes from Si into amorphous SiO₂, as a mean over its interfaces, is 0.69 eV (15%) under the median of 4 laboratories' measurements. For SiO₂ on Si(001) (model 3), the HSE06 barrier for electrons from the valence edge of Si into amorphous SiO₂, as a mean over its interfaces, is 0.55 eV (13%) under the median of 2 laboratories' measurements. On SiO₂ on Si(001) (model 3): The disorder of so small a cell leaves a built-in field of about 0.5 V/nm in the film, in HSE06, which shifts its levels with depth."], "members": [{"member": "a dangling bond on O, backed by one Si, at H115, 5.4 Å into the amorphous SiO₂ from interface 1, Si(001) under SiO₂", "note": "At mid-gap HSE06 has the charge −1 when bare, and 0 with the passivant.", "HSE06": 4.76, "HISS": 4.92, "r²SCAN": 4.61}, {"member": "a dangling bond on Si, backed by three O, at H113, 3.6 Å into the amorphous SiO₂ from interface 2, Si(001) under SiO₂", "note": "Bare: In r²SCAN the search found a lower electronic state for charge −1, whose energy is given without a relaxation of its own. Bare: In charge 0 the atoms ended in different forms in HSE06 and r²SCAN, so part of their difference is one of structure.", "HSE06": 4.23, "HISS": 4.3, "r²SCAN": 4.21}, {"member": "a dangling bond on Si, backed by three Si (a centre of the Pb family), at H106, 0.9 Å into the Si from interface 1, Si(001) under SiO₂", "HSE06": 3.44, "HISS": 3.5, "r²SCAN": 3.44}, {"member": "a dangling bond on Si, backed by three Si (a model of the Pb1 centre), at H109, 1.1 Å into the Si from interface 1, Si(001) under SiO₂", "HSE06": 3.31, "HISS": 3.38, "r²SCAN": 3.32}, {"member": "a dangling bond on Si, backed by three Si, at H110, 0.9 Å into the Si from interface 2, Si(001) under SiO₂", "HSE06": 3.36, "HISS": 3.43, "r²SCAN": 3.39}, {"member": "a dangling bond on Si, backed by two Si and one O, at H111, 0.8 Å into the Si from interface 2, Si(001) under SiO₂", "HSE06": 3.33, "HISS": 3.4, "r²SCAN": 3.37}], "agreement": {"margin": 0.05, "all methods": {"on_each_member's_sign": {"agree": 6, "disagree": 0}, "on_each_pair's_order": {"agree": 11, "disagree": 0, "too_close_to_tell": 4}}, "HISS against HSE06": {"on_each_member's_sign": {"agree": 6, "disagree": 0}, "on_each_pair's_order": {"agree": 12, "disagree": 0, "too_close_to_tell": 3}, "mean_difference": 0.0833, "mean_absolute_difference_as_percent_of_the_mean_size": 2.2, "mean_absolute_difference_in_changes_between_members_as_percent_of_their_mean_size": 5.0}, "r²SCAN against HSE06": {"on_each_member's_sign": {"agree": 6, "disagree": 0}, "on_each_pair's_order": {"agree": 11, "disagree": 0, "too_close_to_tell": 4}, "mean_difference": -0.015, "mean_absolute_difference_as_percent_of_the_mean_size": 1.1, "mean_absolute_difference_in_changes_between_members_as_percent_of_their_mean_size": 11.1}}}, {"quantity": "the energy that passivation takes up, in eV, with atoms exchanged with their elements and the Fermi level at mid-gap in Si", "methods_and_checks": ["Plane-wave PAW DFT, with waves that fade out about a cutoff of 510 eV and end at 561, the one k-point (¼, ¼, ¼) and 0.01 eV of Gaussian smearing. The meta-GGA r²SCAN and the screened hybrid HSE06 each relaxed all the atoms, at a fixed lattice. The learned potential PET-MAD proposed the forms. Each defect is in its lowest held charge, and a group such as OH is whole unless a note says otherwise. A layer's band edges are calculated apart, in the same functional on a k-mesh, and lined up by the potential at its inner atoms. They are the bulk material's, and lack a thin layer's confinement, though a monolayer's are those of the lone sheet. A crystal's have r²SCAN's shift from spin–orbit coupling, which nothing else has, and a glass's lie in the tails of its bands. Against 10 measured activation energies of H₂'s reaction with dangling bonds and of the H's loss, with zero-point terms, HSE06 was 0.35 eV off on average (16% of their size). That missed our marks, but beat predicting no change between like cases. The others' mean misses were: HISS 0.36 eV (17%), r²SCAN 0.39 eV (18%). At the Si and Ge of a channel, its barriers counted from H₂ in the gas were on average 0.33 eV too low (21%), and its energies to free an H atom 0.48 eV too high (18%). Some of the measured barriers count from H₂ dissolved in the oxide, which could move that first error by 0.1 eV (6%) either way. Those are all in Si, SiGe, SiC or SiO₂, and no other material's, passivant's or step's energy was checked. r²SCAN's anharmonic X–H stretches were on average 2.6% from 12 measured ones, some of them on free surfaces. That failed our check, as it did no better between like cases than predicting no change. Against 10 measured levels of dangling bonds at Si and SiC under SiO₂, HSE06 was 0.58 eV off on average (28% of the gap). That failed our check, as it did no better between like cases than predicting no change. On Si its +1/0 levels were on average 0.31 eV too low (28%), and its 0/−1 levels 0.13 eV too high (12%). On SiC those of a C adatom over a second-layer C, which may not be the measured centre, were 2.01 eV too high (62%). Against 46 measured levels of main-group defects in bulk crystals, placed in the middle of such stacks' channels, HSE06 gave a value for 43, and was 0.13 eV off on average (7% of the gap). That missed our marks, but beat predicting no change between like cases. Against 24 measured levels of transition metals placed likewise, HSE06 was 0.18 eV off on average (13% of the gap). That passed our check. Against 9 measured levels in insulators, which are less surely assigned, HSE06 gave a value for 7, and was 0.54 eV off on average (8% of the insulator's calculated gap), mostly too low. That missed our marks, but beat predicting no change between like cases. Against 36 measured valence offsets at insulators, HSE06 was 0.73 eV off on average (36% of their size), mostly too low. That missed our marks, but beat predicting no change between like cases. HSE06's isotropic hyperfine couplings were a median of 22% from 9 measured ones. That missed our marks, but beat predicting no change between like cases. For SiO₂ on Si(001) (model 3), the HSE06 barrier for holes from Si into amorphous SiO₂, as a mean over its interfaces, is 0.69 eV (15%) under the median of 4 laboratories' measurements. For SiO₂ on Si(001) (model 3), the HSE06 barrier for electrons from the valence edge of Si into amorphous SiO₂, as a mean over its interfaces, is 0.55 eV (13%) under the median of 2 laboratories' measurements. On SiO₂ on Si(001) (model 3): The disorder of so small a cell leaves a built-in field of about 0.5 V/nm in the film, in HSE06, which shifts its levels with depth."], "members": [{"member": "a dangling bond on O, backed by one Si, at H115, 5.4 Å into the amorphous SiO₂ from interface 1, Si(001) under SiO₂", "note": "At mid-gap HSE06 has the charge −1 when bare, and 0 with the passivant.", "HSE06": -2.49, "HISS": -2.66, "r²SCAN": -2.28}, {"member": "a dangling bond on Si, backed by three O, at H113, 3.6 Å into the amorphous SiO₂ from interface 2, Si(001) under SiO₂", "note": "Bare: In r²SCAN the search found a lower electronic state for charge −1, whose energy is given without a relaxation of its own. Bare: In charge 0 the atoms ended in different forms in HSE06 and r²SCAN, so part of their difference is one of structure.", "HSE06": -1.97, "HISS": -2.04, "r²SCAN": -1.88}, {"member": "a dangling bond on Si, backed by three Si (a centre of the Pb family), at H106, 0.9 Å into the Si from interface 1, Si(001) under SiO₂", "HSE06": -1.17, "HISS": -1.24, "r²SCAN": -1.11}, {"member": "a dangling bond on Si, backed by three Si (a model of the Pb1 centre), at H109, 1.1 Å into the Si from interface 1, Si(001) under SiO₂", "HSE06": -1.05, "HISS": -1.12, "r²SCAN": -0.99}, {"member": "a dangling bond on Si, backed by three Si, at H110, 0.9 Å into the Si from interface 2, Si(001) under SiO₂", "HSE06": -1.1, "HISS": -1.17, "r²SCAN": -1.05}, {"member": "a dangling bond on Si, backed by two Si and one O, at H111, 0.8 Å into the Si from interface 2, Si(001) under SiO₂", "HSE06": -1.07, "HISS": -1.14, "r²SCAN": -1.03}], "agreement": {"margin": 0.05, "all methods": {"on_each_member's_sign": {"agree": 6, "disagree": 0}, "on_each_pair's_order": {"agree": 12, "disagree": 0, "too_close_to_tell": 3}}, "HISS against HSE06": {"on_each_member's_sign": {"agree": 6, "disagree": 0}, "on_each_pair's_order": {"agree": 12, "disagree": 0, "too_close_to_tell": 3}, "mean_difference": -0.0867, "mean_absolute_difference_as_percent_of_the_mean_size": 5.9, "mean_absolute_difference_in_changes_between_members_as_percent_of_their_mean_size": 5.0}, "r²SCAN against HSE06": {"on_each_member's_sign": {"agree": 6, "disagree": 0}, "on_each_pair's_order": {"agree": 12, "disagree": 0, "too_close_to_tell": 3}, "mean_difference": 0.085, "mean_absolute_difference_as_percent_of_the_mean_size": 5.8, "mean_absolute_difference_in_changes_between_members_as_percent_of_their_mean_size": 9.7}}}]}